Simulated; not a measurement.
{"formula": "C4H5N3O2", "space_group": "P2_1/c", "property": "orbital make-up of the electronic states", "method": {"name": "r²SCAN+rVV10, with Löwdin's projections of the states", "program": "our DFT code", "known_error": "In our tests on 61 crystals, our DFT code and VASP agreed within 0.05 eV on a centre and 1 point on a share nine times in ten, but another choice of orbitals often changes a share by 10 to 60% of itself, and typically moves a centre by 0.1 eV, or by 0.3 for an early metal's d and 0.7 for a metal's p."}, "notes": ["Our DFT code projects the states on free atoms' orbitals, made orthogonal by Löwdin's method, and our own script averages over energy, so counts and shares are approximate.", "A shell's centre is the mean energy of the middle 80% of its filled states, over all its element's atoms, and its marks are the means around their 10% and 90% points. Its count includes its share of the bonds, so a formally empty shell has one too.", "What a shell has below the lowest energy that is counted, as in the 2s bands of N, O and F, is left out, so its count can be short.", "Energies are from the valence-band top, and states are counted down to −12 eV. A shell may have gaps between its marks, so its centre is a mean and needn't be a level. Weight in a distant band can pull a mark far out, and the centre too.", "The shares of the highest filled and the lowest empty state are means over any states that are degenerate with them. Those within 0.3 eV can differ, since a flatter band nearby can outweigh that state.", "The rest of the states lies in shells that aren't named, such as most elements' outer s, or in no orbital, as between the atoms.", "The remaining notes are on the crystal's structure and ground state.", "In a crystal of molecules, the gap in r²SCAN+rVV10 was typically 35 to 45% narrower than by G₀W₀ in our tests."], "caution": "The crystal's structure or ground state is in some doubt; see the notes after the results.", "structure": {"cell": {"a": 3.772, "b": 17.745, "c": 8.123, "beta": 102.48}, "sites": [["C", "4e", -0.0019, 0.0982, 0.2643], ["C", "4e", 0.031, 0.0336, 0.7411], ["C", "4e", 0.17, 0.3349, 0.8554], ["C", "4e", 0.2801, 0.2208, 0.9139], ["H", "4e", -0.0096, 0.036, 0.8701], ["H", "4e", 0.1119, 0.579, 0.8353], ["H", "4e", 0.3195, 0.035, 0.7415], ["H", "4e", 0.2927, 0.7513, 0.8703], ["H", "4e", 0.2854, 0.1601, 0.9182], ["O", "4e", 0.127, 0.0346, 0.3397], ["O", "4e", 0.2347, 0.6026, 0.3649], ["N", "4e", 0.0652, 0.2358, 0.3025], ["N", "4e", 0.4352, 0.1631, 0.4924], ["N", "4e", 0.4996, 0.7362, 0.9732]], "relaxed_in": "r²SCAN+rVV10", "starting_structure": "a measured one from the Crystallography Open Database"}, "values": {"filled_shells": {"C 2p": {"electrons_per_atom": 2.4, "centre_eV": -4.66, "lower_mark_eV": -9.0, "upper_mark_eV": -0.7}, "H 1s": {"electrons_per_atom": 0.7, "centre_eV": -5.24, "lower_mark_eV": -9.8, "upper_mark_eV": -1.7}, "O 2p": {"electrons_per_atom": 4.4, "centre_eV": -2.9, "lower_mark_eV": -6.6, "upper_mark_eV": -0.3}, "N 2p": {"electrons_per_atom": 3.5, "centre_eV": -3.75, "lower_mark_eV": -9.4, "upper_mark_eV": -0.5}}, "shares_within_0.3_eV_of_the_valence_band_top_percent": {"O 2p": 33, "C 2p": 32, "N 2p": 31, "H 1s": 1, "the rest": 2}, "shares_within_0.3_eV_of_the_conduction_band_bottom_percent": {"C 2p": 37, "N 2p": 36, "O 2p": 23, "H 1s": 1, "the rest": 3}, "shares_of_the_highest_filled_state_percent": {"C 2p": 48, "N 2p": 38, "O 2p": 12, "H 1s": 2, "the rest": 1}, "shares_of_the_lowest_empty_state_percent": {"C 2p": 37, "N 2p": 36, "O 2p": 22, "H 1s": 1, "the rest": 4}}, "ground_state": {"method": "r²SCAN+rVV10", "program": "our DFT code", "energy_above_hull_meV_per_atom": 243, "magnetic_order": "none"}, "notes_on_the_results": {"notes": ["The remaining notes are on the crystal's structure and ground state.", "Its volume ends 8% smaller than in the measured structure from which it began. The calculation leaves out thermal and zero-point expansion.", "Another structure of this formula, a measured one (COD 2007009) in space group P2_1, made of separate C₄H₅O₂N₃ molecules whose atoms are bonded differently, lies 75 meV per atom below the crystal."]}, "run_times": {"this_property": ["Our DFT code, r²SCAN+rVV10 single point with density of states (56 atoms, 84 k-points, 420-point k-mesh for the density of states): 72 s on 16 vCPUs (AMD EPYC)."]}}